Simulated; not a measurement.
{"formula": "K2AgP", "space_group": "Cmcm", "property": "lattice thermal conductivity", "of": {"temperature_K": 600}, "method": {"name": "the phonons' Boltzmann equation with three-phonon, four-phonon and isotope scattering, and wave-like tunnelling between branches, on forces from r²SCAN+rVV10", "program": "The DFT code, phono3py 4.13 and FourPhonon 1.3, with our own scripts for the force constants", "known_error": "In our tests near 300 K, some in PBEsol, crystals that were too anharmonic for this method or had imaginary modes came out at 0.3 to 4 times the measured value."}, "notes": ["Wavevectors q are in the reciprocal axes of the conventional cell.", "The remaining notes are on the crystal's structure and ground state.", "The gap in r²SCAN+rVV10 is typically 20 to 30% too narrow, by our tests."], "caution": "Some of these results are doubtful; see the notes after them.", "values": {"conductivity_W_per_m_K": null}, "structure": {"cell": {"a": 9.729, "b": 7.679, "c": 5.873}, "sites": [["K", "8g", 0.1704, 0.3605, 0.25], ["Ag", "4a", 0, 0, 0], ["P", "4c", 0, 0.7458, 0.25]], "relaxed_in": "r²SCAN+rVV10", "starting_structure": "a measured one from the Crystallography Open Database"}, "ground_state": {"method": "r²SCAN+rVV10", "program": "dft", "energy_above_hull_meV_per_atom": 0, "magnetic_order": "none"}, "notes_on_the_results": {"notes": ["The conductivity isn't settled, since in displacements as large as thermal motion's at 600 K the cubic forces are 35.1% of the harmonic ones, and we trust force constants of the lattice at rest only up to 30%. Its phonons' widths are on average 6.4% of their frequencies. The fitted force constants give no imaginary phonon.", "The solution itself came to 0.97 W/(m K), as a mean over directions. That and the figures below may be far off, and count as no values. In our tests, crystals that were too anharmonic mostly came out at 0.4 to 0.9 times their measured conductivities, but CuI at 4 times. The force constants were fitted to the forces in 140 randomly displaced supercells, with Born charges found by perturbation theory with r²SCAN.", "By direction, the solution came to 0.94 W/(m K) along a, 0.86 along b and 1.11 along c.", "The heat capacity is 1.49 MJ/(m³ K). In displacements as large as classical thermal motion's, the cubic forces are 35% of the harmonic ones. The strongest bonds set that figure, which says little of a loosely held atom. Over all the modes, most of which carry little heat, the phonons' widths are on average 6.4% of their frequencies. Four-phonon collisions make 19% of the scattering of those that carry the heat.", "Half of the heat is carried by phonons below 45 cm⁻¹, and nine tenths below 111, in a spectrum that reaches 327. Half is carried by free paths of over 6.1 nm, in modes that hold 2.1% of the heat capacity. Half is carried by phonons that are faster than 1.9 km/s, and half by those that live longer than 2.9 ps. These medians follow whichever modes still carry the heat, so more scattering can raise them.", "By frequency, in steps of 20 cm⁻¹ from zero, the shares of the heat are 15, 29, 24, 11, 8, 5 and 3%, with 5% above 140. By branch, counted from the lowest at each wavevector, the first 6 carry 24, 25, 25, 2, 2 and 2%, and the other 18 together 21%.", "These are the 8 modes with the largest shares of the heat on this mesh of 1,386 wavevectors, each with its number of equivalent wavevectors, its frequency, speed and lifetime, and their joint share: branch 2 at q = (1/7, 1/9, 1/11), ×8, 21 cm⁻¹, 2.9 km/s, 12 ps, 1.9%; branch 3 at q = (1/7, 0, 0), ×2, 20 cm⁻¹, 3.9 km/s, 19 ps, 1.8%; branch 3 at q = (1/7, 1/9, 1/11), ×8, 32 cm⁻¹, 3.8 km/s, 6.4 ps, 1.7%; branch 3 at q = (0, 1/9, 0), ×2, 19 cm⁻¹, 4.0 km/s, 18 ps, 1.7%; branch 3 at q = (0, 1/9, 1/11), ×4, 30 cm⁻¹, 4.0 km/s, 7.8 ps, 1.4%; branch 3 at q = (1/7, 1/9, 0), ×4, 24 cm⁻¹, 3.4 km/s, 11 ps, 1.3%; branch 3 at q = (1/7, 0, 1/11), ×4, 24 cm⁻¹, 3.2 km/s, 10 ps, 1.1%; branch 2 at q = (1/7, 1/9, 0), ×4, 17 cm⁻¹, 2.5 km/s, 17 ps, 1.1%. The modes nearest Γ also stand for the longer waves that the mesh misses, so their shares, and those of the lowest frequencies, depend on the mesh. The four-phonon rates are sampled at random, so the lifetime and share of a mode that is scattered mostly that way can be far off.", "It would be 25% higher without four-phonon scattering, the same with one isotope of each element, and 1% lower by relaxation times, which treat every collision as resisting the flow. Tunnelling between modes gives 16% of it, or 0.16 W/(m K), which is left out of the shares of the heat above. Our own correction for the longest sound waves, which phono3py's mesh samples poorly, gives 7% of the conductivity. In grains of 100 nm, whose walls scatter every phonon, it is 0.87 W/(m K), or 90% as much. That includes 0.16 W/(m K) of tunnelling, which was calculated again with the walls' scattering added to the modes' widths. Of the heat in those grains, tunnelling aside, half is carried below 48 cm⁻¹ and nine tenths below 116, and the lowest three branches carry 71%. With tunnelling, the conductivity within such a grain is 0.83 W/(m K) along a, 0.76 along b and 1.03 along c. Tunnelling isn't calculated again for the mean values without four-phonon scattering and with one isotope of each element, but is held at 0.16 W/(m K).", "By the fitted force constants, the lowest optical mode at Γ is 71 cm⁻¹, moving the atoms mostly along a, with 100% of its kinetic energy on Ag; and the lowest mode of the waves that double the cell, at the zone-boundary point q = (1, 0, 0), is 43 cm⁻¹, moving the atoms mostly along c, with 75% of its kinetic energy on Ag and 15% on P. A mode can be low because its atoms are heavy, so these shares needn't show which atom is held most loosely.", "At 600 K its phonons are strongly damped. Heat then also shifts their frequencies, which is left out, and can change the value by a third or more.", "A separate calculation of its harmonic spectrum, by frozen waves, found no imaginary mode at its own wavevectors."]}, "run_times": {"this_property": ["Drawing of randomly displaced supercells: 1 s on 4 vCPUs (Intel Xeon).", "r²SCAN+rVV10 single point, 116 runs: from 8 s (40 atoms, 4 k-points) to 21 s (40 atoms, 12 k-points) on 16 vCPUs (AMD EPYC), summing to 23 min.", "r²SCAN+rVV10 single point, 28 runs: from 15 s (24 atoms, 2×2×2 k-mesh) to 24 s (32 atoms, 6 k-points) on 4 vCPUs (AMD EPYC), summing to 8.9 min.", "r²SCAN DFPT permittivity and Born charges with their ground state (8 atoms, 72 k-points, further k-points of its own for the field's response): 33 s on 16 vCPUs (AMD EPYC).", "phono3py and FourPhonon, phonon Boltzmann transport with three-phonon scattering and randomly sampled four-phonon processes, after a fit of force constants to given forces (8 atoms, 1,386 three-phonon q-points): 4.1 min on 16 vCPUs (Intel Xeon).", "Together these used 8.1 vCPU-hours."]}}